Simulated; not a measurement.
{"formula": "PtS2", "space_group": "P-3m1", "property": "point defect", "of": {"defect": "O on S's site"}, "method": {"name": "HSE06 supercell at one k-point, with the atoms held where r²SCAN+rVV10 left them after a search in PBEsol, and corrected for its size", "program": "VASP 6.6.1, with our DFT code for the band gap and the permittivities, and pydefect 0.10.1 for the correction", "known_error": "This sort of defect wasn't checked systematically, but donors' levels deeper than 0.1 eV were 0.3 eV from measured ones on average, and anion vacancies' 0.5 eV."}, "notes": ["Charges from +2 to −2 were calculated, in a supercell of 54 atoms whose images lie 10.7 Å apart. There, at one mean-value k-point, away from Γ, VASP relaxed 14 defect structures with PBEsol, and then, with r²SCAN+rVV10, the best at each charge that the defect held. A relaxation stops, often at its first step in the second functional, once it is predicted to gain under 4 meV more in the first or 8 meV in the second, and that gain is counted. One that runs out of steps may have up to 50 meV left. The size correction (after Kumagai and Oba) uses a static permittivity of 9.9 to 19.4 by axis.", "An electron that might trap itself beside it wasn't sought. Only the nearest neighbours are listed, so longer bonds may be left out."], "caution": "The crystal's structure or ground state is in some doubt; see the notes after the results.", "values": {"host_band_gap_eV": 1.22, "stable_charges": [0], "transition_levels": []}, "structure": {"cell": {"a": 3.552, "c": 5.127}, "sites": [["Pt", "1a", 0, 0, 0], ["S", "2d", "1/3", "2/3", 0.2391]], "relaxed_in": "r²SCAN+rVV10", "starting_structure": "a measured one from the Crystallography Open Database"}, "ground_state": {"method": "r²SCAN+rVV10", "program": "our DFT code", "energy_above_hull_meV_per_atom": 0, "magnetic_order": "none"}, "notes_on_the_results": {"notes": ["VASP then ran HSE06 on two of the defect's structures and on the perfect cell, with the atoms held. Those are the states that were stable in r²SCAN or might become so, and the hybrid hasn't tested any other charge. The valence-band top is the perfect cell's highest level, moved by r²SCAN's step from its k-point to the true top, and the gap of 1.2 eV is HSE06's by our DFT code. These values leave out spin–orbit coupling, which widens the ground state's gap by 0.05 eV.", "The defect is neutral at every Fermi level, with no level found in the gap. No positive state was found to be stable in the gap. No negative state was found to be stable in the gap (though the crossing (0/−1) lies only 0.20 eV inside the conduction band).", "Counting from the valence-band top, the study from r²SCAN+rVV10's energies, in the same gap, has no level in the gap.", "At a charge of 0, it has 3 Pt at 2.17 Å, where S had 3 Pt at 2.39 Å, and lies 0.4 Å off the site.", "The remaining notes are on the crystal's structure and ground state.", "At its size, the gap in r²SCAN+rVV10 is typically 20 to 40% too narrow, by our tests, and can be under half the real one."]}, "run_times": {"this_property": ["Our DFT code, r²SCAN single point, 2 runs (3 atoms): 2 s (240 k-points) and 7 s (864 k-points) on 4 vCPUs (Intel Xeon).", "Our DFT code, r²SCAN single point with band energies, 4 runs (3 atoms): from 2 s (384 k-points, bands at 4 k-points) to 11 s (450 k-points, bands at 232 k-points) on 4 vCPUs, summing to 23 s.", "Our DFT code, HSE06 single point with band energies (3 atoms, 288 k-points, bands at 3 k-points): 16 s on 16 vCPUs (AMD EPYC).", "Our DFT code, HSE06 single point (3 atoms, 288 k-points): 7 s on 16 vCPUs (AMD EPYC).", "Our DFT code, r²SCAN DFPT Γ-point phonons, permittivity and Born charges with their ground state (3 atoms, 450 k-points, 576-point k-mesh for the field's response in a reduced basis): 79 s on 4 vCPUs (AMD EPYC).", "pydefect, finite-size charge corrections, 16 runs: 2 to 3 s each on 4 vCPUs, summing to 41 s.", "Its runs, timed or not, include those on the perfect crystal, and the semilocal search for the defect's structures."]}}